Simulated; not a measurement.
{"formula": "Ba6SnNb4O18", "space_group": "R-3m", "property": "point defect", "of": {"defect": "Ti on Nb's site", "site": ["Nb", "6c", 0, 0, 0.2762]}, "method": {"name": "HSE06 supercell at one k-point, with the atoms held where r²SCAN left them after a search in PBEsol, and corrected for its size", "program": "VASP 6.6.1, with our DFT code for the band gap and the permittivities, and pydefect 0.10.1 for the correction", "known_error": "Only two deep acceptors' levels were checked, which were 0.06 and 0.13 eV deeper than measured; it binds localised holes less deeply than our study in r²SCAN, by up to 2 eV in the widest gaps."}, "notes": ["Where Ti has a partly filled d or f shell, its levels are less sure, since its structures and spins come from semilocal functionals, and a hybrid too can misplace such a shell.", "This Ti has no valence electron left to give once the defect's charge is −1, so at +1 the further holes are on the host's atoms. Only the nearest neighbours are listed, so longer bonds may be left out.", "In such a compound of Nb, HSE06's gap may be too wide as well as too narrow, and the levels' depths err with it.", "The remaining notes are on the crystal's structure and ground state.", "In a wide-gap oxide of Ti, V, Nb, Ta, Mo or W, the gap in r²SCAN is typically 0 to 15% below the measured edge of absorption, by our tests."], "structure": {"cell": {"a": 5.816, "c": 42.607}, "sites": [["Ba", "6c", 0, 0, 0.086], ["Ba", "6c", 0, 0, 0.1864], ["Ba", "6c", 0, 0, 0.3614], ["Sn", "3a", 0, 0, 0], ["Nb", "6c", 0, 0, 0.2762], ["Nb", "6c", 0, 0, 0.4492], ["O", "18h", 0.1635, 0.8365, 0.6944], ["O", "18h", 0.1636, 0.8364, 0.2521], ["O", "18h", 0.1634, 0.8366, 0.5313]], "relaxed_in": "r²SCAN", "starting_structure": "a calculated one from the Materials Cloud three-dimensional crystals database, as copied in the data set Massive Atomic Diversity"}, "values": {"host_band_gap_eV": 4.76, "stable_charges": [1, -1], "transition_levels": [{"charges": "+1/-1", "above_valence_band_eV": 0.97, "below_conduction_band_eV": 3.8}]}, "ground_state": {"method": "r²SCAN", "program": "our DFT code", "energy_above_hull_meV_per_atom": 0, "magnetic_order": "none"}, "notes_on_the_results": {"notes": ["Charges from +3 to −1 were calculated, in a supercell of 87 atoms whose images lie 10.1 Å apart. There, at one mean-value k-point, away from Γ, VASP relaxed 18 defect structures with PBEsol, and then, with r²SCAN, the best at each charge that the defect held. A relaxation stops, often at its first step in the second functional, once it is predicted to gain under 4 meV more in the first or 8 meV in the second, and that gain is counted. One that runs out of steps may have up to 50 meV left. The size correction (after Kumagai and Oba) uses a static permittivity of 20 to 37 by axis. Of two sites it is on the one that is lowest at a charge of −1, by 0.19 eV in PBEsol. Its other charges were started only there, and on another site its levels may differ.", "VASP then ran HSE06 on three of the defect's structures and on the perfect cell, with the atoms held. Those are the states that were stable in r²SCAN or might become so, with any other spin that lay lowest in PBEsol but that neither of the two could hold, and the hybrid hasn't tested any other charge. The valence-band top is the perfect cell's highest level, moved by r²SCAN's step from its k-point to the true top, and the gap of 4.8 eV is HSE06's by our DFT code. These values leave out spin–orbit coupling, which narrows the ground state's gap by 0.02 eV.", "As the Fermi level rises through the gap, the defect's charge goes from +1 to −1. (+1/−1) lies 0.97 eV above the valence-band top and 3.80 eV below the conduction-band bottom. It takes more than one electron at once (negative U), and there the charge 0 lies 0.24 eV higher.", "Counting from the valence-band top, the study from r²SCAN's energies, in the same gap, has (+1/0) at 0.83 eV; (0/−1) at 0.86 eV. That study's energy at a charge of 0 isn't plain r²SCAN's, whose self-interaction tends to spread a carrier. The trapped hole's energy is taken from its orbital, as calculated in the same structure without that carrier.", "At a charge of −1, it has 6 O at 1.92 to 2.10 Å, where Nb had 6 O at 1.94 to 2.07 Å. At a charge of +1, it has 6 O at 1.86 to 2.07 Å, where Nb had 6 O at 1.94 to 2.07 Å, and lies 0.4 Å off the site, and 2 O atoms have moved 0.6 to 0.8 Å off their sites, and two O have formed a bond of 1.52 Å.", "With self-interaction taken out, the study in r²SCAN traps a hole 0.86 eV from the valence-band top, at a charge of 0. Methods can differ by half an eV or more on such a carrier, even on one structure."]}, "run_times": {"this_property": ["Our DFT code, r²SCAN single point (29 atoms, 32 k-points): 14 s on 4 vCPUs (AMD EPYC).", "Our DFT code, HSE06 single point with band energies (29 atoms, 16 k-points, bands at 5 k-points): 3.0 min on 16 vCPUs (AMD EPYC).", "Our DFT code, r²SCAN single point with band energies (29 atoms, 50 k-points, bands at 4 k-points): 18 s on 4 vCPUs (AMD EPYC).", "Our DFT code, r²SCAN DFPT Γ-point phonons, permittivity and Born charges with their ground state (29 atoms, 32 k-points, further k-points of its own for the field's response): 1.8 min on 16 vCPUs (AMD EPYC).", "pydefect, finite-size charge corrections, 27 runs: 2 to 5 s each on 4 vCPUs (AMD EPYC), summing to 75 s.", "Its runs, timed or not, include those on the perfect crystal, and the semilocal search for the defect's structures."]}}